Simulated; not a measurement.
{"series": "GaN with 4 X on cation sites and 4 Zr on cation sites, in a cell of 48 formula units, as a film at 0% strain", "what_changes": "the element X", "about": "These values are gathered from the members' own records, and the series may have further members that aren't given here. A pair of members is compared in the methods that have both. The methods disagree on it if two put it in opposite orders, each by more than any stated margin, and it's otherwise too close to tell if one is within that margin. Signs are counted likewise. A percentage is null where the mean size is within the margin. Agreement between methods doesn't show that they're right.", "quantities": [{"quantity": "the wurtzite phase's gap, in eV", "methods_and_checks": ["DFT, from structures that the learned potential PET-MAD proposed. Each semilocal functional has its own relaxations, and any other method is a single point on those of r²SCAN+rVV10. A film is a bulk cell, strained from its own composition's stress-free wurtzite phase. The gap counts a defect's level. The nearest checks against measurements follow. The HSE06 gap, against AlScN, AlBN, AlYN and ZnMgO films: 12% off on 13 values (mark 10%); the changes are 39% off; 7 of 8 go the right way. This missed our marks."], "members": [{"member": "Mg", "r²SCAN+rVV10": 2.29, "r²SCAN": 2.29, "PBEsol": 1.82, "LDA": 2.02, "HSE06": 3.13}, {"member": "Ca", "r²SCAN+rVV10": 2.07, "r²SCAN": 2.07, "PBEsol": 1.63, "LDA": 1.82, "HSE06": 2.95}, {"member": "Zn", "r²SCAN+rVV10": 2.05, "r²SCAN": 2.06, "PBEsol": 1.61, "LDA": 1.8, "HSE06": 2.92}], "agreement": {"margin": 0.03, "all methods": {"on_each_member's_sign": {"agree": 3, "disagree": 0}, "on_each_pair's_order": {"agree": 2, "disagree": 0, "too_close_to_tell": 1}}, "r²SCAN against r²SCAN+rVV10": {"on_each_member's_sign": {"agree": 3, "disagree": 0}, "on_each_pair's_order": {"agree": 2, "disagree": 0, "too_close_to_tell": 1}, "mean_difference": 0.00333, "mean_absolute_difference_as_percent_of_the_mean_size": 0.2, "mean_absolute_difference_in_changes_between_members_as_percent_of_their_mean_size": 4.2}, "PBEsol against r²SCAN+rVV10": {"on_each_member's_sign": {"agree": 3, "disagree": 0}, "on_each_pair's_order": {"agree": 2, "disagree": 0, "too_close_to_tell": 1}, "mean_difference": -0.45, "mean_absolute_difference_as_percent_of_the_mean_size": 21.1, "mean_absolute_difference_in_changes_between_members_as_percent_of_their_mean_size": 12.5}, "LDA against r²SCAN+rVV10": {"on_each_member's_sign": {"agree": 3, "disagree": 0}, "on_each_pair's_order": {"agree": 2, "disagree": 0, "too_close_to_tell": 1}, "mean_difference": -0.257, "mean_absolute_difference_as_percent_of_the_mean_size": 12.0, "mean_absolute_difference_in_changes_between_members_as_percent_of_their_mean_size": 8.3}, "HSE06 against r²SCAN+rVV10": {"on_each_member's_sign": {"agree": 3, "disagree": 0}, "on_each_pair's_order": {"agree": 2, "disagree": 0, "too_close_to_tell": 1}, "mean_difference": 0.863, "mean_absolute_difference_as_percent_of_the_mean_size": 40.4, "mean_absolute_difference_in_changes_between_members_as_percent_of_their_mean_size": 16.7}}}, {"quantity": "the barrier to uniform reversal by the layered hexagonal structure, in meV per formula unit", "methods_and_checks": ["DFT, from structures that the learned potential PET-MAD proposed. Each semilocal functional has its own relaxations, and any other method is a single point on those of r²SCAN+rVV10. A film is a bulk cell, strained from its own composition's stress-free wurtzite phase. A barrier is its top over the starting state, so it leaves out the larger climb from any lower structure on the way. Barriers have no measured values. The nearest checks against measurements follow, for r²SCAN+rVV10. The steepest slope of a uniform reversal's energy against its polarisation, in stress-free cells, against alloy films' coercive fields: 4.0 times as large on 9 values (mark 50%). This missed our marks. In clamped AlScN it's 6 times. Films switch by nuclei and moving walls. That slope's relative changes, against those of coercive fields: the changes are 39% off; 12 of 14 go the right way. This met our marks."], "members": [{"member": "Mg", "r²SCAN+rVV10": 434.2, "r²SCAN": 430.6, "PBEsol": 412.2, "LDA": 431.5, "HSE06": 435.3}, {"member": "Ca", "r²SCAN+rVV10": 435.0, "r²SCAN": 431.5, "PBEsol": 409.8, "LDA": 427.2, "HSE06": 439.2}, {"member": "Zn", "r²SCAN+rVV10": 446.8, "r²SCAN": 441.7, "PBEsol": 423.5, "LDA": 445.3, "HSE06": 447.8}], "agreement": {"margin": 2.0, "all methods": {"on_each_member's_sign": {"agree": 3, "disagree": 0}, "on_each_pair's_order": {"agree": 2, "disagree": 1}}, "r²SCAN against r²SCAN+rVV10": {"on_each_member's_sign": {"agree": 3, "disagree": 0}, "on_each_pair's_order": {"agree": 2, "disagree": 0, "too_close_to_tell": 1}, "mean_difference": -4.07, "mean_absolute_difference_as_percent_of_the_mean_size": 0.9, "mean_absolute_difference_in_changes_between_members_as_percent_of_their_mean_size": 12.7}, "PBEsol against r²SCAN+rVV10": {"on_each_member's_sign": {"agree": 3, "disagree": 0}, "on_each_pair's_order": {"agree": 2, "disagree": 0, "too_close_to_tell": 1}, "mean_difference": -23.5, "mean_absolute_difference_as_percent_of_the_mean_size": 5.4, "mean_absolute_difference_in_changes_between_members_as_percent_of_their_mean_size": 25.4}, "LDA against r²SCAN+rVV10": {"on_each_member's_sign": {"agree": 3, "disagree": 0}, "on_each_pair's_order": {"agree": 2, "disagree": 0, "too_close_to_tell": 1}, "mean_difference": -4.0, "mean_absolute_difference_as_percent_of_the_mean_size": 0.9, "mean_absolute_difference_in_changes_between_members_as_percent_of_their_mean_size": 50.0}, "HSE06 against r²SCAN+rVV10": {"on_each_member's_sign": {"agree": 3, "disagree": 0}, "on_each_pair's_order": {"agree": 2, "disagree": 0, "too_close_to_tell": 1}, "mean_difference": 2.1, "mean_absolute_difference_as_percent_of_the_mean_size": 0.5, "mean_absolute_difference_in_changes_between_members_as_percent_of_their_mean_size": 25.4}}}, {"quantity": "the barrier on the lowest free path found, in meV per formula unit", "methods_and_checks": ["DFT, from structures that the learned potential PET-MAD proposed. Each semilocal functional has its own relaxations, and any other method is a single point on those of r²SCAN+rVV10. A film is a bulk cell, strained from its own composition's stress-free wurtzite phase. A barrier is its top over the starting state, so it leaves out the larger climb from any lower structure on the way. On a free path the rows of atoms needn't reverse in step, so its barrier depends on the cell's size. The main method is r²SCAN+rVV10. The other methods have only the saddle that is highest in the main one. Barriers have no measured values. The nearest checks against measurements follow, for r²SCAN+rVV10. The steepest slope of a uniform reversal's energy against its polarisation, in stress-free cells, against alloy films' coercive fields: 4.0 times as large on 9 values (mark 50%). This missed our marks. In clamped AlScN it's 6 times. Films switch by nuclei and moving walls. That slope's relative changes, against those of coercive fields: the changes are 39% off; 12 of 14 go the right way. This met our marks."], "members": [{"member": "Mg", "r²SCAN+rVV10": 103.7, "r²SCAN": 97.8, "PBEsol": 97.0, "LDA": 103.7, "HSE06": 95.1}, {"member": "Ca", "r²SCAN+rVV10": 93.8, "r²SCAN": 88.6, "PBEsol": 86.8, "LDA": 92.8, "HSE06": 86.4}, {"member": "Zn", "r²SCAN+rVV10": 103.4, "r²SCAN": 97.5, "PBEsol": 96.5, "LDA": 103.5, "HSE06": 94.7}], "agreement": {"margin": 2.0, "all methods": {"on_each_member's_sign": {"agree": 3, "disagree": 0}, "on_each_pair's_order": {"agree": 2, "disagree": 0, "too_close_to_tell": 1}}, "r²SCAN against r²SCAN+rVV10": {"on_each_member's_sign": {"agree": 3, "disagree": 0}, "on_each_pair's_order": {"agree": 2, "disagree": 0, "too_close_to_tell": 1}, "mean_difference": -5.67, "mean_absolute_difference_as_percent_of_the_mean_size": 5.6, "mean_absolute_difference_in_changes_between_members_as_percent_of_their_mean_size": 7.1}, "PBEsol against r²SCAN+rVV10": {"on_each_member's_sign": {"agree": 3, "disagree": 0}, "on_each_pair's_order": {"agree": 2, "disagree": 0, "too_close_to_tell": 1}, "mean_difference": -6.87, "mean_absolute_difference_as_percent_of_the_mean_size": 6.8, "mean_absolute_difference_in_changes_between_members_as_percent_of_their_mean_size": 3.0}, "LDA against r²SCAN+rVV10": {"on_each_member's_sign": {"agree": 3, "disagree": 0}, "on_each_pair's_order": {"agree": 2, "disagree": 0, "too_close_to_tell": 1}, "mean_difference": -0.3, "mean_absolute_difference_as_percent_of_the_mean_size": 0.4, "mean_absolute_difference_in_changes_between_members_as_percent_of_their_mean_size": 11.1}, "HSE06 against r²SCAN+rVV10": {"on_each_member's_sign": {"agree": 3, "disagree": 0}, "on_each_pair's_order": {"agree": 2, "disagree": 0, "too_close_to_tell": 1}, "mean_difference": -8.23, "mean_absolute_difference_as_percent_of_the_mean_size": 8.2, "mean_absolute_difference_in_changes_between_members_as_percent_of_their_mean_size": 13.1}}}, {"quantity": "the polarisation that reverses by the layered hexagonal structure, in μC/cm²", "methods_and_checks": ["DFT, from structures that the learned potential PET-MAD proposed. Each semilocal functional has its own relaxations, and any other method is a single point on those of r²SCAN+rVV10. A film is a bulk cell, strained from its own composition's stress-free wurtzite phase. The nearest checks against measurements follow, for r²SCAN+rVV10. The polarisation, against the remanent one of AlScN, AlBN, AlYN, AlGdN, GaScN and ZnMgO films: 7% off on 15 values (mark 10%); the changes are 37% off; 6 of 6 go the right way. This met our marks."], "members": [{"member": "Mg", "r²SCAN+rVV10": 126.0, "r²SCAN": 125.5, "PBEsol": 125.7, "LDA": 128.1}, {"member": "Ca", "r²SCAN+rVV10": 123.1, "r²SCAN": 122.7, "PBEsol": 123.0, "LDA": 125.2}, {"member": "Zn", "r²SCAN+rVV10": 126.7, "r²SCAN": 126.3, "PBEsol": 126.6, "LDA": 128.9}], "agreement": {"margin": 0.3, "all methods": {"on_each_member's_sign": {"agree": 3, "disagree": 0}, "on_each_pair's_order": {"agree": 3, "disagree": 0}}, "r²SCAN against r²SCAN+rVV10": {"on_each_member's_sign": {"agree": 3, "disagree": 0}, "on_each_pair's_order": {"agree": 3, "disagree": 0}, "mean_difference": -0.433, "mean_absolute_difference_as_percent_of_the_mean_size": 0.3, "mean_absolute_difference_in_changes_between_members_as_percent_of_their_mean_size": 2.8}, "PBEsol against r²SCAN+rVV10": {"on_each_member's_sign": {"agree": 3, "disagree": 0}, "on_each_pair's_order": {"agree": 3, "disagree": 0}, "mean_difference": -0.167, "mean_absolute_difference_as_percent_of_the_mean_size": 0.1, "mean_absolute_difference_in_changes_between_members_as_percent_of_their_mean_size": 5.6}, "LDA against r²SCAN+rVV10": {"on_each_member's_sign": {"agree": 3, "disagree": 0}, "on_each_pair's_order": {"agree": 3, "disagree": 0}, "mean_difference": 2.13, "mean_absolute_difference_as_percent_of_the_mean_size": 1.7, "mean_absolute_difference_in_changes_between_members_as_percent_of_their_mean_size": 2.8}}}]}